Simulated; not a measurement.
{"formula": "Rh2AlSi", "space_group": "Cmcm", "property": "orbital make-up of the electronic states", "method": {"name": "r²SCAN, with Löwdin's projections of the states", "program": "our DFT code", "known_error": "In our tests on 61 crystals, our DFT code and VASP agreed within 0.05 eV on a centre and 1 point on a share nine times in ten, but another choice of orbitals often changes a share by 10 to 60% of itself, and typically moves a centre by 0.1 eV, or by 0.3 for an early metal's d and 0.7 for a metal's p."}, "notes": ["Our DFT code projects the states on free atoms' orbitals, made orthogonal by Löwdin's method, and our own script averages over energy, so counts and shares are approximate.", "A shell's centre is the mean energy of the middle 80% of its filled states, over all its element's atoms, and its marks are the means around their 10% and 90% points. Its count includes its share of the bonds, so a formally empty shell has one too.", "Energies are from the Fermi level, and states are counted down to −12 eV, or −17 for Al 3p and Si 3p. A shell may have gaps between its marks, so its centre is a mean and needn't be a level. Weight in a distant band can pull a mark far out, and the centre too.", "Densities of states are of both spins, and are converged to about 5%, except beside narrow peaks and in dips. Those at the Fermi level are averaged over about 0.1 eV, so beside a steep edge they take in its tail.", "The rest of the states lies in shells that aren't named, such as most elements' outer s, or in no orbital, as between the atoms. Most metals' empty p shells aren't projected on, so their neighbours' counts and shares take in part of that weight."], "structure": {"cell": {"a": 2.879, "b": 10.749, "c": 6.948}, "sites": [["Rh", "8f", 0, 0.1306, 0.0357], ["Al", "4c", 0, 0.479, 0.25], ["Si", "4c", 0, 0.7468, 0.25]], "relaxed_in": "r²SCAN", "starting_structure": "a calculated one from the Alexandria database"}, "values": {"filled_shells": {"Rh 4d": {"electrons_per_atom": 8.5, "centre_eV": -3.26, "lower_mark_eV": -5.8, "upper_mark_eV": -1.1}, "Al 3p": {"electrons_per_atom": 2.1, "centre_eV": -4.4, "lower_mark_eV": -8.9, "upper_mark_eV": -1.2}, "Si 3p": {"electrons_per_atom": 2.6, "centre_eV": -5.01, "lower_mark_eV": -8.2, "upper_mark_eV": -1.5}}, "states_at_the_fermi_level_per_eV_per_atom": 0.31, "mean_states_per_eV_per_atom_in_ranges_from_the_fermi_level": {"−1.5 to 0 eV": 0.56, "−0.3 to 0 eV": 0.34, "0 to 0.3 eV": 0.26, "0 to 1.5 eV": 0.28}, "shares_at_the_fermi_level_percent": {"Rh 4d": 62, "Si 3p": 15, "Al 3p": 12, "the rest": 11}, "states_at_the_fermi_level_per_eV_per_atom_of_its_element": {"Rh 4d": 0.38, "Al 3p": 0.15, "Si 3p": 0.18}}, "ground_state": {"method": "r²SCAN", "program": "our DFT code", "energy_above_hull_meV_per_atom": 102, "magnetic_order": "none"}, "notes_on_the_results": {"notes": ["Within 1.5 eV of the Fermi level the density of states, per eV and atom and averaged over about 0.1 eV, is highest (0.78) at −0.95 eV. Within 1.5 eV of the Fermi level it is lowest (0.21) at +0.45 eV."]}, "run_times": {"this_property": ["Our DFT code, r²SCAN single point with density of states (8 atoms, 845 k-points, 5,760-point k-mesh for the density of states): 39 s on 16 vCPUs (Intel Xeon)."]}}